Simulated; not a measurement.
{"formula": "Ca5C4S", "space_group": "Cm", "property": "magnetic ground state among collinear orders", "method": {"name": "r²SCAN", "program": "dft", "known_error": "On metals with no moment on V to Ni or in an f shell in our tests, it told rightly whether a magnet has a net moment or is an antiferromagnet in 4 of 7, gave moments to 7 of 18 that have no magnetic order, and made weak magnets' moments several times too large. Its competing phases and elements may have used any of our builds. Put on one zero, their energies agreed within 0.13 meV per atom in nine of ten, but about one magnetic run in fifty ended in another state."}, "caution": "Some of these results are doubtful; see the notes after them.", "values": {"magnetic_order": "ferromagnetic", "kind_of_order_is_decided_in_this_method": false, "net_moment_μB_per_formula_unit": 0.42, "magnetisation_T": 0.022, "spin_polarisation_at_fermi_level_percent": -18, "list_of_orders": [{"order": "parallel spins", "energy_meV_per_magnetic_atom": 0}, {"order": "no moments", "energy_meV_per_magnetic_atom": 4.2}]}, "structure": {"cell": {"a": 13.11, "b": 3.827, "c": 9.918, "beta": 114.17}, "sites": [["Ca", "2a", 0, 0, 0], ["Ca", "2a", 0.1712, 0, 0.7862], ["Ca", "2a", 0.3761, 0, 0.5706], ["Ca", "2a", 0.5923, 0, 0.3814], ["Ca", "2a", 0.7932, 0, 0.1644], ["C", "2a", 0.3498, 0, 0.0112], ["C", "2a", 0.4318, 0, 0.1372], ["C", "2a", 0.5335, 0, 0.815], ["C", "2a", 0.6192, 0, 0.9374], ["S", "2a", 0.2, 0, 0.2883]], "relaxed_in": "r²SCAN", "starting_structure": "a calculated one from the Open Quantum Materials Database"}, "ground_state": {"method": "r²SCAN", "program": "dft", "energy_above_hull_meV_per_atom": 119}, "notes_on_the_results": {"notes": ["By their coarse meshes of k-points, the list's energies can be several meV off.", "The polarisation is averaged over about 0.1 eV, and is negative since it favours the minority spin.", "The magnetic order is undecided, since no order with opposed spins was tried. The values are for parallel spins. The moment lies between the atoms. DFT often gives a metal weak moments that the real one lacks, so this one's may not be real.", "This is the lowest state found from two collinear starts. The list's distances and energies, per magnetic atom, are from rougher runs with fewer k-points, on the structure relaxed from parallel spins. With the full k-points, and relaxed only where that promised a gain, the best other state lies 2.6 meV per magnetic atom higher. Most of the moment lies outside the spheres of the atoms that count as magnetic, so these energies aren't couplings between those atoms' spins. The atoms that count as magnetic here are 4/5 of the Ca."]}}